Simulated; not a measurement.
{"formula": "ZrV2Pd4As4", "space_group": "Pm", "property": "altermagnetism and spin splitting", "method": {"name": "r²SCAN", "program": "dft", "known_error": "Its classing of a given order agreed with a second analysis for all 137 antiferromagnets in our tests, so it is as sure as the calculated order and structure."}, "notes": ["The remaining notes are on the crystal's structure and ground state.", "r²SCAN can give a metal moments that are too large, or that the real one lacks, and can choose the wrong order."], "structure": {"cell": {"a": 6.28, "b": 3.94, "c": 7.544, "beta": 90.5}, "sites": [["Zr", "1a", 0, 0, 0], ["V", "1b", 0.0805, 0.5, 0.3777], ["V", "1b", 0.5751, 0.5, 0.5006], ["Pd", "1a", 0.3845, 0, 0.2542], ["Pd", "1a", 0.8973, 0, 0.6234], ["Pd", "1b", 0.1845, 0.5, 0.744], ["Pd", "1b", 0.6846, 0.5, 0.1191], ["As", "1a", 0.3162, 0, 0.5743], ["As", "1a", 0.7926, 0, 0.3143], ["As", "1b", 0.287, 0.5, 0.0698], ["As", "1b", 0.7606, 0.5, 0.797]], "relaxed_in": "r²SCAN", "starting_structure": "a calculated one from the Open Quantum Materials Database"}, "values": {"is_altermagnet": false, "largest_spin_moment_within_a_sphere_μB": 2.02}, "ground_state": {"method": "r²SCAN", "program": "dft", "energy_above_hull_meV_per_atom": 68, "magnetic_order": "antiferromagnetic"}, "notes_on_the_results": {"notes": ["In the calculated order, spins are opposed in all of the V1–V2 pairs at 3.23 Å and in all at 3.31 Å. An element's sites are numbered as they come in the structure. The real crystal's pattern can be another.", "It isn't an altermagnet, since a translation takes one spin's atoms to the other's, which makes the two spins' bands the same at every k-point. None of the orders that were searched is one."]}}